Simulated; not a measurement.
{"formula": "Ca4Nb2O9", "space_group": "P2_1/c", "property": "Bader charges", "method": {"name": "r²SCAN, with Bader's analysis of the density", "program": "our DFT code", "known_error": "In our tests on over 100 crystals, our DFT code's and VASP's mean charges of an element differed by 0.01 e in the median, and by about 0.3 e at most, in perchlorates, where our DFT code's match a calculation with all the electrons."}, "notes": ["Sites are numbered by element in the order of the structure's list, and are given only where an element's atoms differ by 0.05 e or more.", "A Bader charge is not an oxidation state: in a salt it's usually smaller, and in an alloy it also counts how the atoms share the space.", "Our own script averages the atoms' charges, and gives any maximum of the density on a bond between two like atoms of a non-metal or metalloid to those atoms.", "The remaining notes are on the crystal's structure and ground state.", "A crystal with this formula and space group has been made, but this one began from another, predicted structure, and needn't have the same arrangement of atoms.", "In a wide-gap oxide of Ti, V, Nb, Ta, Mo or W, the gap in r²SCAN is typically 0 to 15% below the measured edge of absorption, by our tests."], "values": {"mean_charges_e": {"Ca": 1.59, "Nb": 2.83, "O": -1.34}, "charges_of_unlike_sites_e": {"O1": -1.35, "O2": -1.33, "O3": -1.36, "O4": -1.31, "O5": -1.31, "O6": -1.33, "O7": -1.34, "O8": -1.37, "O9": -1.34}, "mean_basin_volumes_Å3": {"Ca": 11.6, "Nb": 9.0, "O": 14.1}}, "structure": {"cell": {"a": 7.925, "b": 5.793, "c": 18.387, "beta": 114.97}, "sites": [["Ca", "4e", 0.0777, 0.0687, 0.8338], ["Ca", "4e", 0.1596, 0.005, 0.6656], ["Ca", "4e", 0.2581, 0.5549, 0.0106], ["Ca", "4e", 0.4111, 0.0519, 0.1636], ["Nb", "2a", 0, 0, 0], ["Nb", "2b", 0.5, 0, 0], ["Nb", "4e", 0.3196, 0.517, 0.8308], ["O", "4e", 0.1066, 0.2122, 0.5549], ["O", "4e", 0.1531, 0.0483, 0.3804], ["O", "4e", 0.1466, 0.6665, 0.6001], ["O", "4e", 0.1834, 0.1751, 0.2421], ["O", "4e", 0.207, 0.7058, 0.2793], ["O", "4e", 0.2226, 0.5375, 0.4683], ["O", "4e", 0.4602, 0.1962, 0.9048], ["O", "4e", 0.4679, 0.0444, 0.6969], ["O", "4e", 0.4904, 0.7167, 0.9363]], "relaxed_in": "r²SCAN", "starting_structure": "a calculated one from the Materials Project"}, "ground_state": {"method": "r²SCAN", "program": "our DFT code", "energy_above_hull_meV_per_atom": 15, "magnetic_order": "none"}, "notes_on_the_results": {"notes": ["The remaining notes are on the crystal's structure and ground state.", "The crystal lies 15 meV per atom above another structure of this formula, one from the Materials Project in space group P2_1/c too but with its atoms arranged differently."]}, "run_times": {"this_property": ["Our DFT code, r²SCAN single point with Bader charges (60 atoms, 60 k-points): 45 s on 16 vCPUs (AMD EPYC)."]}}